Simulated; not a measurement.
{"formula": "C13H9CuN3O3S2", "space_group": "P-1", "property": "electric field gradients and quadrupole couplings", "method": {"name": "r²SCAN+rVV10", "program": "dft", "known_error": "In our tests on 74 crystals, none a known magnet or with a U, 83 quadrupole couplings lay typically 10% from the measured ones, but small ones can be far off, and in four salts with nearly degenerate d orbitals Fe's Mössbauer splittings were mostly 1.6 to 3 times too large."}, "notes": ["The gradients are for atoms at rest. Vzz is the tensor's principal value of largest size. A coupling is the size of eQVzz/h, for the isotope's tabulated quadrupole moment Q (Stone, IAEA, INDC(NDS)-0833, 2021). A site's number counts its element's sites in the structure's order.", "The gradients are those of the magnetic state, whose order, uneven filling of the orbitals or slight distortion can give a site a gradient or an asymmetry that the structure's symmetry forbids. Where it makes a site's atoms differ, the largest is given. An NQR line leaves out the hyperfine field of that order, which would split it.", "Our tests had no ²H, and no ¹⁴N in a molecule. Where water or a CH₃, NH₃ or NH₄ group turns, a measured coupling is an average, and can be far smaller.", "The remaining notes are on the crystal's structure and ground state.", "r²SCAN binds monovalent Cu in oxides too weakly against divalent Cu and the metal, by about 0.1 eV for each Cu atom in our test against measurement. So it makes Cu₂O unstable against CuO and Cu, though the real one is stable.", "Without a U, the gap in r²SCAN+rVV10 of a compound with moments on an open d shell can be several times too narrow.", "r²SCAN+rVV10 can choose the wrong magnetic order, or give one to a crystal that really has none."], "caution": "Some of these results are doubtful; see the notes after them.", "values": {"sites": {"Cu": {"Vzz_1e21_V_per_m2": -9.93, "asymmetry": 0.94, "Vzz_axis": "at 89° to its shortest bond (to N)", "isotope": "63Cu", "quadrupole_coupling_size_MHz": 52.8, "highest_NQR_line_MHz": 30.0}, "C1": {"Vzz_1e21_V_per_m2": 3.87, "asymmetry": 0.42}, "C2": {"Vzz_1e21_V_per_m2": 3.39, "asymmetry": 0.84}, "C3": {"Vzz_1e21_V_per_m2": -2.26, "asymmetry": 0.75}, "C4": {"Vzz_1e21_V_per_m2": -2.47, "asymmetry": 0.24}, "C5": {"Vzz_1e21_V_per_m2": 2.81, "asymmetry": 0.3}, "C6": {"Vzz_1e21_V_per_m2": 3.44, "asymmetry": 0.15}, "C7": {"Vzz_1e21_V_per_m2": 3.43, "asymmetry": 0.17}, "C8": {"Vzz_1e21_V_per_m2": -1.91, "asymmetry": 0.63}, "C9": {"Vzz_1e21_V_per_m2": 3.47, "asymmetry": 0.1}, "C10": {"Vzz_1e21_V_per_m2": 4.19, "asymmetry": 0.11}, "C11": {"Vzz_1e21_V_per_m2": 2.98, "asymmetry": 0.19}, "C12": {"Vzz_1e21_V_per_m2": 3.21, "asymmetry": 0.09}, "C13": {"Vzz_1e21_V_per_m2": -3.25, "asymmetry": 0.06}, "O1": {"Vzz_1e21_V_per_m2": 11.6, "asymmetry": 0.12, "isotope": "17O", "quadrupole_coupling_size_MHz": 7.19, "highest_NQR_line_MHz": 2.15}, "O2": {"Vzz_1e21_V_per_m2": 12.6, "asymmetry": 0.35, "isotope": "17O", "quadrupole_coupling_size_MHz": 7.79, "highest_NQR_line_MHz": 2.28}, "O3": {"Vzz_1e21_V_per_m2": 11.9, "asymmetry": 0.15, "isotope": "17O", "quadrupole_coupling_size_MHz": 7.35, "highest_NQR_line_MHz": 2.19}, "N1": {"Vzz_1e21_V_per_m2": -5.3, "asymmetry": 0.06, "isotope": "14N", "quadrupole_coupling_size_MHz": 2.62, "highest_NQR_line_MHz": 2.01}, "N2": {"Vzz_1e21_V_per_m2": -5.12, "asymmetry": 0.15, "isotope": "14N", "quadrupole_coupling_size_MHz": 2.53, "highest_NQR_line_MHz": 2.0}, "N3": {"Vzz_1e21_V_per_m2": -1.93, "asymmetry": 0.58, "isotope": "14N", "quadrupole_coupling_size_MHz": 0.952, "highest_NQR_line_MHz": 0.852}, "H1": {"Vzz_1e21_V_per_m2": 2.76, "asymmetry": 0.05, "isotope": "2H", "quadrupole_coupling_size_MHz": 0.191, "highest_NQR_line_MHz": 0.146}, "H2": {"Vzz_1e21_V_per_m2": 2.76, "asymmetry": 0.07, "isotope": "2H", "quadrupole_coupling_size_MHz": 0.191, "highest_NQR_line_MHz": 0.146}, "H3": {"Vzz_1e21_V_per_m2": 2.82, "asymmetry": 0.08, "isotope": "2H", "quadrupole_coupling_size_MHz": 0.195, "highest_NQR_line_MHz": 0.15}, "H4": {"Vzz_1e21_V_per_m2": 2.79, "asymmetry": 0.05, "isotope": "2H", "quadrupole_coupling_size_MHz": 0.193, "highest_NQR_line_MHz": 0.147}, "H5": {"Vzz_1e21_V_per_m2": 2.83, "asymmetry": 0.06, "isotope": "2H", "quadrupole_coupling_size_MHz": 0.196, "highest_NQR_line_MHz": 0.15}, "H6": {"Vzz_1e21_V_per_m2": 2.86, "asymmetry": 0.06, "isotope": "2H", "quadrupole_coupling_size_MHz": 0.198, "highest_NQR_line_MHz": 0.152}, "H7": {"Vzz_1e21_V_per_m2": 2.85, "asymmetry": 0.04, "isotope": "2H", "quadrupole_coupling_size_MHz": 0.197, "highest_NQR_line_MHz": 0.15}, "H8": {"Vzz_1e21_V_per_m2": 2.78, "asymmetry": 0.06, "isotope": "2H", "quadrupole_coupling_size_MHz": 0.192, "highest_NQR_line_MHz": 0.147}, "H9": {"Vzz_1e21_V_per_m2": 2.83, "asymmetry": 0.04, "isotope": "2H", "quadrupole_coupling_size_MHz": 0.196, "highest_NQR_line_MHz": 0.149}, "S1": {"Vzz_1e21_V_per_m2": 2.15, "asymmetry": 0.7, "isotope": "33S", "quadrupole_coupling_size_MHz": 3.61, "highest_NQR_line_MHz": 1.94}, "S2": {"Vzz_1e21_V_per_m2": 20.3, "asymmetry": 0.27, "isotope": "33S", "quadrupole_coupling_size_MHz": 34.1, "highest_NQR_line_MHz": 17.3}}}, "structure": {"cell": {"a": 7.298, "b": 7.444, "c": 12.869, "alpha": 82.4, "beta": 85.68, "gamma": 74.21}, "sites": [["Cu", "2i", 0.1919, 0.0436, 0.1398], ["C", "2i", 0.0167, 0.7226, 0.7192], ["C", "2i", 0.0942, 0.6749, -0.0057], ["C", "2i", 0.0981, 0.6364, 0.8183], ["C", "2i", 0.1825, 0.015, 0.3766], ["C", "2i", 0.213, 0.1069, 0.4589], ["C", "2i", 0.2514, 0.5204, 0.0101], ["C", "2i", 0.2516, 0.478, 0.8288], ["C", "2i", 0.2305, 0.8176, 0.3876], ["C", "2i", 0.2896, 0.004, 0.5508], ["C", "2i", 0.3306, 0.421, 0.9265], ["C", "2i", 0.3088, 0.7161, 0.4794], ["C", "2i", 0.3402, 0.8088, 0.5608], ["C", "2i", 0.3614, 0.9561, 0.922], ["O", "2i", -0.0221, 0.7439, 0.2791], ["O", "2i", 0.2798, 0.769, 0.1913], ["O", "2i", 0.2735, 0.4971, 0.3161], ["N", "2i", 0.0211, 0.7319, 0.9004], ["N", "2i", 0.1046, 0.1147, 0.2827], ["N", "2i", 0.27, 1.001, 0.9979], ["H", "2i", 0.0256, 0.7546, 0.0576], ["H", "2i", 0.0651, 0.6547, 0.6488], ["H", "2i", 0.1839, 0.2588, 0.4484], ["H", "2i", 0.3091, 0.4798, 0.0874], ["H", "2i", 0.3123, 0.0764, 0.6144], ["H", "2i", 0.3085, 0.4028, 0.7619], ["H", "2i", 0.3437, 0.5641, 0.486], ["H", "2i", 0.4071, 0.7285, 0.631], ["H", "2i", 0.4533, 0.3009, 0.9362], ["S", "2i", 0.183, 0.6949, 0.2876], ["S", "2i", 0.4866, 0.8906, 0.8177]], "relaxed_in": "r²SCAN+rVV10", "starting_structure": "a measured one from the Crystallography Open Database"}, "ground_state": {"method": "r²SCAN+rVV10", "program": "dft", "energy_above_hull_meV_per_atom": 279, "magnetic_order": "ferromagnetic", "kind_of_order_is_decided_in_this_method": false}, "notes_on_the_results": {"notes": ["By Löwdin's projections, Cu's d orbitals hold 9.30 electrons, and dxy + dx²−y² − (dxz + dyz)/2 − dz² is −0.53, with z along the axis of Vzz. These counts move charge from anions to cations, so they compare only between sites with like neighbours, and to about 0.03 electron. A positive imbalance makes Vzz more positive, but uneven p orbitals, which aren't counted, often outweigh it.", "Where the asymmetry is near 1, Vzz's sign and axis say little.", "The remaining notes are on the crystal's structure and ground state.", "The crystal's relaxation moved far from the starting structure.", "Its volume ends 13% smaller and its cell's b ends 13% shorter than in the measured structure from which it began. The calculation leaves out thermal and zero-point expansion.", "The magnetic order is undecided, since the lowest states are too close to rank with confidence.", "The gap depends on the order: in r²SCAN+rVV10 and on the same k-points, another state, with opposed spins and no net moment, has a gap that is 0.08 eV wider."]}, "run_times": {"this_property": ["r²SCAN+rVV10 single point with electric field gradients (62 atoms, 60 k-points, spin-polarised): 3.1 min on 16 vCPUs (Intel Xeon).", "r²SCAN+rVV10 single point (62 atoms, 60 k-points, spin-polarised): 3.0 min on 16 vCPUs (Intel Xeon).", "Together these used 97 vCPU-minutes."]}}